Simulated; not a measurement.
{"material": "In on CdTe(110)", "family": "semiconductors under one contact", "design": {"semiconductor": "CdTe", "face": "(110)", "contact": "In"}, "name": "In on CdTe(110)", "semiconductor": "CdTe", "semiconductor_face": "(110)", "contact": "In", "contact_structure": "body-centred tetragonal", "contact_space_group": "I4/mmm", "spin": "none, so any magnetic order is left out", "terminating_element": null, "segregated_element": null, "method": "Periodic cells of alternating semiconductor and contact, each with two interfaces and its own orientation of the contact, which takes the strain. The learned potential PET-MAD chose each cell's endings and arrangement. Our DFT code then relaxed all but the semiconductor's middle in r²SCAN (PAW, 480 eV). A barrier joins r²SCAN's Fermi level to the bulk's HSE06 band edges through the electrostatic potential in that middle, with spin–orbit coupling in the valence edge. It and the interface energy are means of the cell's two interfaces. The interface energy is against the bulk semiconductor and the strained contact, whose strain energy is the learned potential's, at the chemical potentials given, which are in the middle of any range that is left free, and against the pure element for any added atoms. That with no reservoir has each cell at the potentials that favour it least, of those that the two crystals allow. A relaxation has settled once its forces are under 0.12 eV/Å and the next step promises under 0.03 eV, or once they are under 0.35 eV/Å and two steps have gained under 0.03 eV.", "check_against_measurements": {"summary": "The calculated electron barriers were compared with 84 published values, for cleanly laid metals and a few silicides on 16 semiconductors, and their difference between two semiconductors under one contact was 0.42 eV off (root mean square), or 0.38 eV without two partly finished cases. Diamond, SiC, GaN and ZnO were then set aside, as their barriers had been 0.6 to 1.2 eV off in separate checks of changing the contact, and on the other eleven it was 0.30 eV off, against 0.58 eV for predicting none, with barriers that were 0.16 eV too low on average, and nearly 0.4 eV on ZnS, ZnTe and CdTe. The difference between two contacts on one III–V crystal was worse than predicting none, and so was that between two nitrides or other such compounds on Si or Ge. On Ge, counting a later comparison, six of the seven contacts that were calculated under 0.35 eV measure 0.49 to 0.60. The ordered alloys, InAs, GaSb, AlSb, AlP, BP, BAs, BeTe, CdSe, the polar faces of CdS, compound contacts on any of these but Si and Ge, hole barriers, interface energies and the effect of changing the face are unchecked.", "properties": {"electron barrier": {"bar": "missed, with an error in a change of 0.42 eV, against a bar of 0.40 and 1.50 for predicting no change, once two partly finished cases are counted", "least_change_taken_as_resolved": "0.45 eV"}}, "failed": {"a barrier's change between two contacts on one III–V crystal": "an error in a change of 0.22 eV, against a bar of 0.40 and 0.17 for predicting no change", "a barrier's change between two nitrides or other such compounds on Si or Ge": "an error in a change of 0.36 eV, against a bar of 0.40 and 0.26 for predicting no change"}}, "notes": ["every interface is clean and at 0 K; the search lets the outer 3 to 4 Å of each crystal mix, which for a reactive metal can take up most or all of the contact, as that may be only 11 Å thick", "the search is short and can miss the lowest arrangement, and the barriers have no image lowering or band bending", "the k-mesh is shifted to leave out the zone's centre, so states at a band's very edge aren't sampled; a negative barrier means that the Fermi level lies in the band, and its size is rough", "VASP supplied the band edges' small steps from the k-mesh to the true extrema, and the spin–orbit shift"], "caution": "Some of these results are doubtful; see the notes after them.", "electron_barrier_eV": 0.07, "hole_barrier_eV": 1.17, "hse06_band_gap_eV": 1.24, "interface_energy_J_per_m2": 0.09, "interface_energy_with_no_reservoir_J_per_m2": 0.41, "values_are": "means over the cells", "cells_without_a_result": 0, "barrier_standard_error_eV": 0.07, "barrier_standard_error_is": "from the 0.14 eV by which such a contact's cells usually scatter", "chemical_potentials_against_the_elements_eV": {"Cd": -0.57, "Te": -0.57, "In": 0.0}, "cells": [{"contact_face": "(112)", "contact_strains_percent": [1.2, -3.3], "area_angstrom2": 60.9, "formula": "Cd20In32Te24", "electron_barrier_eV": 0.01, "hole_barrier_eV": 1.24, "interface_energy_J_per_m2": 0.05, "k_mesh": [4, 4, 1], "largest_force_eV_per_angstrom": 0.1, "relaxation_settled": true, "thickest_mixed_layer_angstrom": 0.0, "contact_atoms": 32, "contact_atoms_over_3.6_angstrom_from_the_semiconductors": 24, "structure_from_the_learned_potential": {"lattice_angstrom": [[4.639, 6.561, 0.0], [-4.639, 6.561, 0.0], [0.016, -4.828, 41.096]], "species": ["In", "In", "In", "In", "In", "In", "In", "In", "Te", "Te", "Te", "Cd", "Te", "Cd", "Te", "Te", "Cd", "Cd", "Te", "Te", "Cd", "Cd", "Te", "Te", "Cd", "Cd", "Te", "Te", "Cd", "Cd", "Te", "Te", "Cd", "Cd", "Te", "Te", "Cd", "Cd", "Te", "Te", "Cd", "Cd", "Te", "Te", "Cd", "Cd", "Cd", "Cd", "Te", "Te", "Te", "Te", "In", "In", "In", "In", "In", "In", "In", "In", "In", "In", "In", "In", "In", "In", "In", "In", "In", "In", "In", "In", "In", "In", "In", "In"], "cartesian_positions_angstrom": [[2.294, 6.528, -17.585], [-2.344, 6.528, -17.585], [-2.335, 9.405, -16.664], [2.304, 9.405, -16.665], [-0.015, 4.69, -16.488], [-0.015, 11.251, -16.488], [0.002, 6.364, -14.167], [0.0, 12.925, -14.166], [-2.319, 8.169, -13.88], [2.318, 8.17, -13.883], [-0.0, 4.954, -11.606], [2.321, 3.294, -11.559], [0.001, 11.514, -11.607], [2.321, 9.853, -11.56], [2.322, 8.219, -9.27], [-2.317, 8.218, -9.27], [0.005, 6.592, -9.25], [4.644, 6.591, -9.25], [0.001, 11.486, -6.974], [0.001, 4.926, -6.973], [-2.317, 9.853, -6.922], [-2.317, 3.293, -6.923], [-2.32, 8.201, -4.639], [2.32, 8.201, -4.639], [-4.639, 6.561, -4.639], [0.0, 6.561, -4.639], [0.0, 11.481, -2.32], [0.0, 4.92, -2.32], [-2.32, 9.841, -2.32], [-2.32, 3.28, -2.32], [-2.32, 8.201, 0.0], [2.32, 8.201, 0.0], [-4.639, 6.561, 0.0], [0.0, 6.561, 0.0], [0.0, 11.481, 2.32], [0.0, 4.92, 2.32], [-2.32, 9.841, 2.32], [-2.32, 3.28, 2.32], [-2.32, 8.201, 4.639], [2.32, 8.201, 4.639], [-4.639, 6.561, 4.639], [0.0, 6.561, 4.639], [0.002, 11.481, 6.963], [0.001, 4.92, 6.963], [-2.316, 9.852, 6.926], [-2.316, 3.291, 6.927], [0.001, 13.123, 9.257], [0.001, 6.563, 9.256], [2.32, 8.22, 9.284], [-2.32, 8.22, 9.284], [-0.005, 11.435, 11.568], [-0.005, 4.874, 11.567], [2.314, 9.629, 11.846], [-2.324, 9.629, 11.846], [-2.326, 7.953, 14.16], [2.314, 7.953, 14.16], [-0.007, 12.673, 14.362], [-0.007, 6.113, 14.361], [-0.008, 3.244, 15.296], [-0.008, 9.803, 15.296], [2.31, 8.655, 17.136], [-2.327, 5.417, 16.656], [-2.329, 8.655, 17.136], [2.312, 5.417, 16.656], [-0.009, 6.946, 18.439], [-0.011, 10.367, 18.529], [-0.009, 0.386, 18.439], [-0.011, 3.806, 18.529], [-2.331, 5.407, 20.329], [-2.332, 8.843, 20.299], [2.308, 5.407, 20.329], [2.307, 8.843, 20.299], [-0.006, 10.488, 22.18], [-0.014, 0.595, 21.622], [-0.006, 3.928, 22.179], [-0.014, 7.156, 21.622]]}, "structure_relaxed_in_r2scan": {"lattice_angstrom": [[4.639, 6.561, 0.0], [-4.639, 6.561, 0.0], [0.013, -4.561, 41.13]], "species": ["In", "In", "In", "In", "In", "In", "In", "In", "Te", "Te", "Te", "Cd", "Te", "Cd", "Te", "Te", "Cd", "Cd", "Te", "Te", "Cd", "Cd", "Te", "Te", "Cd", "Cd", "Te", "Te", "Cd", "Cd", "Te", "Te", "Cd", "Cd", "Te", "Te", "Cd", "Cd", "Te", "Te", "Cd", "Cd", "Te", "Te", "Cd", "Cd", "Cd", "Cd", "Te", "Te", "Te", "Te", "In", "In", "In", "In", "In", "In", "In", "In", "In", "In", "In", "In", "In", "In", "In", "In", "In", "In", "In", "In", "In", "In", "In", "In"], "cartesian_positions_angstrom": [[2.3, 6.54, -17.709], [-2.339, 6.54, -17.709], [-2.337, 9.401, -16.618], [2.302, 9.401, -16.619], [-0.018, 4.712, -16.546], [-0.019, 11.273, -16.546], [-0.006, 6.375, -14.19], [-0.006, 12.936, -14.19], [-2.325, 8.174, -13.846], [2.314, 8.174, -13.846], [-0.005, 4.964, -11.598], [2.315, 3.312, -11.559], [-0.005, 11.524, -11.598], [2.315, 9.873, -11.559], [2.317, 8.22, -9.257], [-2.322, 8.22, -9.257], [-0.002, 6.584, -9.265], [4.637, 6.584, -9.265], [-0.001, 11.492, -6.959], [-0.001, 4.931, -6.959], [-2.32, 9.852, -6.939], [-2.321, 3.291, -6.939], [-2.32, 8.201, -4.639], [2.32, 8.201, -4.639], [-4.639, 6.561, -4.639], [0.0, 6.561, -4.639], [0.0, 11.481, -2.32], [0.0, 4.92, -2.32], [-2.32, 9.841, -2.32], [-2.32, 3.28, -2.32], [-2.32, 8.201, 0.0], [2.32, 8.201, 0.0], [-4.639, 6.561, 0.0], [0.0, 6.561, 0.0], [0.0, 11.481, 2.32], [0.0, 4.92, 2.32], [-2.32, 9.841, 2.32], [-2.32, 3.28, 2.32], [-2.32, 8.201, 4.639], [2.32, 8.201, 4.639], [-4.639, 6.561, 4.639], [0.0, 6.561, 4.639], [0.0, 11.468, 6.928], [0.0, 4.907, 6.928], [-2.319, 9.838, 6.951], [-2.319, 3.277, 6.951], [0.001, 13.114, 9.226], [0.001, 6.554, 9.226], [2.32, 8.197, 9.264], [-2.319, 8.197, 9.264], [-0.0, 11.398, 11.493], [-0.0, 4.838, 11.493], [2.319, 9.6, 11.861], [-2.32, 9.6, 11.861], [-2.319, 7.915, 14.219], [2.32, 7.915, 14.219], [0.0, 12.607, 14.261], [0.0, 6.047, 14.261], [-0.006, 3.318, 15.502], [-0.006, 9.879, 15.502], [2.313, 8.511, 17.165], [-2.324, 5.272, 16.734], [-2.326, 8.511, 17.165], [2.314, 5.272, 16.734], [-0.006, 6.877, 18.349], [-0.007, 10.355, 18.696], [-0.006, 0.316, 18.349], [-0.007, 3.794, 18.696], [-2.326, 5.486, 20.568], [-2.327, 8.964, 20.24], [2.313, 5.486, 20.568], [2.312, 8.964, 20.24], [-0.006, 10.552, 22.341], [-0.007, 0.7, 21.573], [-0.006, 3.991, 22.34], [-0.008, 7.261, 21.573]]}}, {"contact_face": "(112)", "contact_strains_percent": [1.2, -3.3], "area_angstrom2": 91.3, "formula": "Cd27In48Te34", "electron_barrier_eV": -0.03, "hole_barrier_eV": 1.27, "interface_energy_J_per_m2": 0.07, "rough_electron_barriers_at_the_semiconductors_upper_and_lower_faces_from_the_field_in_its_middle_eV": [0.05, -0.11], "k_mesh": [4, 2, 1], "largest_force_eV_per_angstrom": 0.05, "relaxation_settled": true, "thickest_mixed_layer_angstrom": 2.0, "contact_atoms": 48, "contact_atoms_over_3.6_angstrom_from_the_semiconductors": 34, "structure_from_the_learned_potential": {"lattice_angstrom": [[4.639, 6.561, 0.0], [-9.278, 6.561, 0.0], [5.661, -1.266, 39.319]], "species": ["In", "In", "In", "In", "In", "In", "In", "In", "In", "Te", "In", "In", "Te", "Te", "In", "Te", "Te", "Cd", "Te", "Cd", "Te", "Cd", "Te", "Te", "Te", "Cd", "Cd", "Cd", "Te", "Te", "Te", "Cd", "Cd", "Cd", "Te", "Te", "Te", "Cd", "Cd", "Cd", "Te", "Te", "Te", "Cd", "Cd", "Cd", "Te", "Te", "Te", "Cd", "Cd", "Cd", "Te", "Te", "Te", "Cd", "Cd", "Cd", "Te", "Te", "Te", "Cd", "Cd", "Cd", "Cd", "Cd", "Te", "Cd", "Te", "Te", "Te", "Te", "Te", "In", "In", "In", "In", "In", "In", "In", "In", "In", "In", "In", "In", "In", "In", "In", "In", "In", "In", "In", "In", "In", "In", "In", "In", "In", "In", "In", "In", "In", "In", "In", "In", "In", "In", "In", "In"], "cartesian_positions_angstrom": [[-6.004, 10.588, -15.741], [-6.71, 4.332, -15.58], [-0.251, 2.756, -15.365], [0.16, 8.442, -15.857], [-4.776, 6.364, -14.327], [-0.994, 5.596, -15.086], [-2.429, 8.097, -14.258], [-7.055, 8.198, -14.211], [-4.4, 12.606, -14.31], [-2.376, 1.418, -13.73], [-2.324, 9.603, -11.846], [-6.972, 9.719, -11.834], [-4.644, 4.885, -11.634], [-0.04, 4.977, -11.738], [-2.284, 3.244, -11.588], [-4.602, 11.443, -11.522], [-2.32, 8.214, -9.282], [-4.648, 6.562, -9.284], [-6.946, 8.252, -9.291], [-0.052, 6.478, -9.327], [2.293, 8.18, -9.255], [-9.238, 6.584, -9.232], [-4.642, 4.93, -6.986], [-4.633, 11.482, -6.964], [0.002, 4.921, -6.982], [-2.312, 9.849, -6.918], [-6.951, 9.853, -6.911], [-2.322, 3.302, -6.905], [-2.32, 8.201, -4.639], [-6.959, 8.201, -4.639], [-2.32, 1.64, -4.639], [-4.639, 6.561, -4.639], [-9.278, 6.561, -4.639], [0.0, 6.561, -4.639], [-4.639, 4.92, -2.32], [-4.639, 11.481, -2.32], [0.0, 4.92, -2.32], [-2.32, 9.841, -2.32], [-6.959, 9.841, -2.32], [-2.32, 3.28, -2.32], [-2.32, 8.201, 0.0], [-6.959, 8.201, 0.0], [-2.32, 1.64, 0.0], [-4.639, 6.561, 0.0], [-9.278, 6.561, 0.0], [0.0, 6.561, 0.0], [-4.639, 4.92, 2.32], [-4.639, 11.481, 2.32], [0.0, 4.92, 2.32], [-2.32, 9.841, 2.32], [-6.959, 9.841, 2.32], [-2.32, 3.28, 2.32], [-2.32, 8.201, 4.639], [-6.959, 8.201, 4.639], [-2.32, 1.64, 4.639], [-4.639, 6.561, 4.639], [-9.278, 6.561, 4.639], [0.0, 6.561, 4.639], [-4.638, 4.91, 6.958], [-4.624, 11.469, 6.952], [-0.004, 4.921, 6.961], [-2.308, 9.826, 6.948], [-6.954, 9.862, 6.916], [-2.317, 3.29, 6.925], [-4.631, 6.561, 9.241], [0.021, -0.002, 9.233], [-2.327, 8.234, 9.338], [-0.023, 6.566, 9.251], [-6.945, 8.216, 9.261], [-2.322, 1.634, 9.271], [-4.627, 4.848, 11.533], [-4.664, 11.48, 11.571], [0.002, 4.803, 11.504], [-2.346, 9.71, 11.894], [-6.931, 9.584, 11.846], [-2.341, 3.008, 11.833], [-4.624, 6.2, 14.237], [-9.168, 6.33, 14.265], [-2.278, 7.968, 14.17], [-0.136, 6.051, 14.215], [-2.256, 1.713, 14.37], [-6.724, 4.397, 15.501], [-5.178, 10.175, 15.581], [2.406, 1.563, 14.295], [-2.688, 4.437, 15.722], [-8.968, 6.103, 17.701], [-4.57, 2.1, 16.626], [2.14, 5.879, 16.214], [-5.999, 7.088, 17.297], [-3.154, 8.318, 17.012], [0.278, 3.318, 15.639], [-6.733, 4.243, 18.816], [-2.505, 1.046, 18.782], [-5.943, 10.025, 18.584], [-3.725, 4.992, 18.571], [-0.728, 5.806, 17.838], [0.281, 2.508, 18.489], [-4.581, 2.631, 20.533], [-9.707, 5.733, 20.761], [-2.406, 7.664, 19.779], [-1.618, 3.497, 20.752], [1.107, 4.996, 20.198], [-7.022, 7.367, 20.422], [-2.593, 0.761, 22.271], [-6.912, 4.559, 22.034], [-0.948, 6.297, 22.133], [1.982, 3.445, 22.639], [-4.631, 9.174, 21.208], [-4.16, 5.933, 21.674]]}, "structure_relaxed_in_r2scan": {"lattice_angstrom": [[4.639, 6.561, 0.0], [-9.278, 6.561, 0.0], [5.61, -1.254, 39.37]], "species": ["In", "In", "In", "In", "In", "In", "In", "In", "In", "Te", "In", "In", "Te", "Te", "In", "Te", "Te", "Cd", "Te", "Cd", "Te", "Cd", "Te", "Te", "Te", "Cd", "Cd", "Cd", "Te", "Te", "Te", "Cd", "Cd", "Cd", "Te", "Te", "Te", "Cd", "Cd", "Cd", "Te", "Te", "Te", "Cd", "Cd", "Cd", "Te", "Te", "Te", "Cd", "Cd", "Cd", "Te", "Te", "Te", "Cd", "Cd", "Cd", "Te", "Te", "Te", "Cd", "Cd", "Cd", "Cd", "Cd", "Te", "Cd", "Te", "Te", "Te", "Te", "Te", "In", "In", "In", "In", "In", "In", "In", "In", "In", "In", "In", "In", "In", "In", "In", "In", "In", "In", "In", "In", "In", "In", "In", "In", "In", "In", "In", "In", "In", "In", "In", "In", "In", "In", "In", "In"], "cartesian_positions_angstrom": [[-6.121, 10.605, -15.846], [-6.635, 4.38, -15.646], [-0.426, 2.67, -15.42], [0.221, 8.515, -15.799], [-4.755, 6.409, -14.377], [-0.854, 5.578, -15.002], [-2.376, 8.097, -14.357], [-7.103, 8.198, -14.289], [-4.426, 12.535, -14.386], [-2.407, 1.339, -13.596], [-2.316, 9.578, -11.894], [-6.988, 9.681, -11.851], [-4.629, 4.892, -11.645], [-0.039, 4.998, -11.737], [-2.274, 3.259, -11.57], [-4.61, 11.418, -11.556], [-2.321, 8.216, -9.278], [-4.632, 6.548, -9.308], [-6.945, 8.223, -9.279], [-0.051, 6.502, -9.334], [2.302, 8.182, -9.22], [-9.243, 6.559, -9.286], [-4.647, 4.932, -6.966], [-4.641, 11.49, -6.956], [0.007, 4.928, -6.967], [-2.324, 9.849, -6.949], [-6.953, 9.844, -6.946], [-2.323, 3.312, -6.922], [-2.32, 8.201, -4.639], [-6.959, 8.201, -4.639], [-2.32, 1.64, -4.639], [-4.639, 6.561, -4.639], [-9.278, 6.561, -4.639], [0.0, 6.561, -4.639], [-4.639, 4.92, -2.32], [-4.639, 11.481, -2.32], [0.0, 4.92, -2.32], [-2.32, 9.841, -2.32], [-6.959, 9.841, -2.32], [-2.32, 3.28, -2.32], [-2.32, 8.201, 0.0], [-6.959, 8.201, 0.0], [-2.32, 1.64, 0.0], [-4.639, 6.561, 0.0], [-9.278, 6.561, 0.0], [0.0, 6.561, 0.0], [-4.639, 4.92, 2.32], [-4.639, 11.481, 2.32], [0.0, 4.92, 2.32], [-2.32, 9.841, 2.32], [-6.959, 9.841, 2.32], [-2.32, 3.28, 2.32], [-2.32, 8.201, 4.639], [-6.959, 8.201, 4.639], [-2.32, 1.64, 4.639], [-4.639, 6.561, 4.639], [-9.278, 6.561, 4.639], [0.0, 6.561, 4.639], [-4.638, 4.899, 6.928], [-4.627, 11.455, 6.924], [-0.006, 4.912, 6.947], [-2.311, 9.812, 6.982], [-6.96, 9.846, 6.956], [-2.319, 3.271, 6.966], [-4.619, 6.548, 9.228], [0.025, -0.022, 9.225], [-2.31, 8.206, 9.329], [-0.013, 6.516, 9.291], [-6.939, 8.189, 9.262], [-2.322, 1.599, 9.272], [-4.612, 4.798, 11.476], [-4.676, 11.443, 11.525], [0.021, 4.728, 11.518], [-2.359, 9.699, 11.897], [-6.904, 9.501, 11.913], [-2.34, 2.948, 11.877], [-4.578, 6.113, 14.162], [-9.166, 6.27, 14.26], [-2.304, 7.947, 14.165], [-0.17, 5.996, 14.234], [-2.176, 1.66, 14.456], [-6.666, 4.512, 15.594], [-5.121, 10.176, 15.6], [2.464, 1.462, 14.422], [-2.64, 4.478, 15.7], [-8.964, 6.19, 17.619], [-4.583, 2.14, 16.444], [2.081, 5.739, 16.215], [-5.936, 7.074, 17.588], [-3.107, 8.303, 16.983], [0.287, 3.161, 15.739], [-6.801, 4.267, 18.863], [-2.585, 1.117, 18.644], [-5.954, 10.058, 18.564], [-3.684, 4.954, 18.528], [-0.669, 5.807, 17.849], [0.28, 2.536, 18.66], [-4.617, 2.676, 20.494], [-9.768, 5.929, 20.713], [-2.466, 7.658, 19.771], [-1.692, 3.654, 20.824], [1.126, 5.018, 20.332], [-7.059, 7.452, 20.589], [-2.643, 0.893, 22.258], [-7.035, 4.665, 22.116], [-0.985, 6.471, 22.099], [2.127, 3.446, 22.735], [-4.554, 9.288, 21.134], [-4.275, 5.97, 21.668]]}}, {"contact_face": "(101)", "contact_strains_percent": [0.6, -6.0], "area_angstrom2": 91.3, "formula": "Cd28In49Te34", "electron_barrier_eV": 0.14, "hole_barrier_eV": 1.1, "interface_energy_J_per_m2": 0.12, "rough_electron_barriers_at_the_semiconductors_upper_and_lower_faces_from_the_field_in_its_middle_eV": [0.08, 0.2], "k_mesh": [4, 2, 1], "largest_force_eV_per_angstrom": 0.049, "relaxation_settled": true, "thickest_mixed_layer_angstrom": 1.9, "contact_atoms": 49, "contact_atoms_over_3.6_angstrom_from_the_semiconductors": 32, "structure_from_the_learned_potential": {"lattice_angstrom": [[0.0, 6.561, 0.0], [-13.917, 0.0, 0.0], [-3.133, -3.556, 39.284]], "species": ["In", "In", "In", "In", "In", "In", "In", "In", "In", "In", "In", "In", "In", "In", "In", "In", "Te", "In", "In", "Te", "Te", "Te", "Cd", "Cd", "Te", "Te", "Cd", "Te", "Te", "Te", "Cd", "Cd", "Cd", "Te", "Te", "Te", "Cd", "Cd", "Cd", "Te", "Te", "Te", "Cd", "Cd", "Cd", "Te", "Te", "Te", "Cd", "Cd", "Cd", "Te", "Te", "Te", "Cd", "Cd", "Cd", "Te", "Te", "Te", "Cd", "Cd", "Cd", "Te", "Te", "Te", "Cd", "Cd", "Cd", "Cd", "Cd", "Te", "Cd", "Te", "Te", "Te", "Cd", "Te", "Te", "In", "In", "Te", "In", "In", "In", "In", "In", "In", "In", "In", "In", "In", "In", "In", "In", "In", "In", "In", "In", "In", "In", "In", "In", "In", "In", "In", "In", "In", "In", "In", "In"], "cartesian_positions_angstrom": [[-13.477, 0.61, -16.258], [-10.517, 7.42, -16.164], [-2.602, 5.854, -15.947], [-5.18, 4.132, -15.804], [-2.531, 2.475, -15.586], [-7.819, 2.408, -16.027], [-13.85, 4.18, -15.626], [-7.929, 5.504, -15.782], [-5.284, 0.781, -15.142], [-10.672, 3.9, -15.663], [-13.653, 2.037, -13.568], [-8.712, 0.58, -13.401], [-11.861, 5.77, -13.48], [-1.858, -0.078, -13.16], [-4.693, 3.582, -12.916], [-10.972, 2.334, -12.41], [-4.634, 6.401, -12.147], [-7.198, 2.634, -11.948], [-2.207, 2.721, -11.828], [-9.254, 4.799, -11.58], [-0.188, 4.855, -11.434], [-11.576, 1.625, -9.463], [-4.666, 0.169, -9.262], [-9.356, 6.428, -9.207], [-7.097, 1.631, -9.21], [-2.265, 1.68, -9.135], [-13.888, 0.007, -9.164], [0.07, 4.885, -6.917], [-9.321, 4.857, -6.902], [-4.657, 4.967, -7.035], [-11.582, 3.151, -7.036], [-6.96, 3.317, -6.91], [-2.313, 3.392, -6.857], [-11.598, 1.64, -4.639], [-6.959, 1.64, -4.639], [-2.32, 1.64, -4.639], [-9.278, 0.0, -4.639], [-4.639, 0.0, -4.639], [0.0, 0.0, -4.639], [-9.278, 4.92, -2.32], [-4.639, 4.92, -2.32], [0.0, 4.92, -2.32], [-6.959, 3.28, -2.32], [-2.32, 3.28, -2.32], [-11.598, 3.28, -2.32], [-6.959, 1.64, 0.0], [-2.32, 1.64, 0.0], [-11.598, 1.64, 0.0], [-4.639, 0.0, 0.0], [0.0, 0.0, 0.0], [-9.278, 0.0, 0.0], [-4.639, 4.92, 2.32], [0.0, 4.92, 2.32], [-9.278, 4.92, 2.32], [-2.32, 3.28, 2.32], [-11.598, 3.28, 2.32], [-6.959, 3.28, 2.32], [-2.32, 1.64, 4.639], [-11.598, 1.64, 4.639], [-6.959, 1.64, 4.639], [0.0, 0.0, 4.639], [-9.278, 0.0, 4.639], [-4.639, 0.0, 4.639], [-0.01, 4.919, 6.967], [-9.282, 4.907, 6.953], [-4.637, 4.932, 6.97], [-11.61, 3.279, 6.93], [-6.952, 3.299, 6.923], [-2.321, 3.291, 6.931], [-9.255, 0.018, 9.222], [-0.05, 0.009, 9.257], [-11.614, 1.598, 9.227], [-4.633, 6.579, 9.261], [-6.949, 1.679, 9.293], [-2.338, 1.691, 9.318], [-9.266, 4.888, 11.525], [-11.631, 3.285, 11.481], [-0.05, 4.913, 11.589], [-4.626, 4.843, 11.548], [-6.95, 3.095, 11.857], [-2.296, 3.059, 11.925], [-11.726, 1.756, 13.847], [-7.028, 1.493, 14.203], [-4.762, 6.197, 14.208], [-9.326, 6.331, 14.125], [-2.414, 1.338, 14.23], [-0.06, 6.171, 14.31], [-6.285, 4.153, 15.755], [-2.702, 4.254, 15.476], [-9.392, 3.268, 15.382], [-13.52, 3.404, 15.888], [-11.444, 5.616, 16.086], [-6.609, 1.197, 17.159], [-1.932, 1.543, 17.159], [-9.592, 0.972, 17.581], [-4.251, 6.141, 18.018], [-12.957, 0.932, 17.906], [-11.123, 3.478, 18.197], [-1.248, 5.171, 18.141], [-8.095, 4.884, 18.09], [-4.404, 3.084, 18.042], [-10.146, 0.432, 20.504], [-9.833, 3.596, 20.975], [0.976, 1.837, 20.845], [1.18, 5.096, 20.285], [-1.84, 2.794, 20.089], [-4.58, 0.893, 20.808], [-1.686, -0.294, 21.026], [-4.689, 4.229, 20.816], [-7.264, 2.272, 20.057], [-7.359, 5.675, 20.929]]}, "structure_relaxed_in_r2scan": {"lattice_angstrom": [[0.0, 6.561, 0.0], [-13.917, 0.0, 0.0], [-2.908, -3.571, 39.256]], "species": ["In", "In", "In", "In", "In", "In", "In", "In", "In", "In", "In", "In", "In", "In", "In", "In", "Te", "In", "In", "Te", "Te", "Te", "Cd", "Cd", "Te", "Te", "Cd", "Te", "Te", "Te", "Cd", "Cd", "Cd", "Te", "Te", "Te", "Cd", "Cd", "Cd", "Te", "Te", "Te", "Cd", "Cd", "Cd", "Te", "Te", "Te", "Cd", "Cd", "Cd", "Te", "Te", "Te", "Cd", "Cd", "Cd", "Te", "Te", "Te", "Cd", "Cd", "Cd", "Te", "Te", "Te", "Cd", "Cd", "Cd", "Cd", "Cd", "Te", "Cd", "Te", "Te", "Te", "Cd", "Te", "Te", "In", "In", "Te", "In", "In", "In", "In", "In", "In", "In", "In", "In", "In", "In", "In", "In", "In", "In", "In", "In", "In", "In", "In", "In", "In", "In", "In", "In", "In", "In", "In", "In"], "cartesian_positions_angstrom": [[-13.488, 0.756, -16.389], [-10.47, 7.511, -16.125], [-2.724, 5.762, -15.96], [-5.237, 4.083, -15.646], [-2.607, 2.409, -15.496], [-7.779, 2.454, -16.156], [-13.927, 4.284, -15.643], [-7.88, 5.547, -15.876], [-5.315, 0.758, -15.17], [-10.647, 3.944, -15.555], [-13.659, 2.06, -13.677], [-8.744, 0.594, -13.44], [-11.947, 5.926, -13.614], [-1.784, -0.116, -13.198], [-4.636, 3.541, -12.825], [-10.979, 2.397, -12.436], [-4.569, 6.392, -12.179], [-7.169, 2.602, -11.959], [-2.147, 2.705, -11.769], [-9.194, 4.795, -11.622], [-0.129, 4.826, -11.419], [-11.578, 1.636, -9.462], [-4.657, 0.152, -9.294], [-9.37, 6.419, -9.255], [-7.088, 1.595, -9.195], [-2.24, 1.624, -9.084], [-13.854, -0.026, -9.166], [0.08, 4.874, -6.891], [-9.315, 4.867, -6.908], [-4.658, 4.963, -7.03], [-11.569, 3.148, -7.051], [-6.963, 3.308, -6.944], [-2.314, 3.397, -6.878], [-11.598, 1.64, -4.639], [-6.959, 1.64, -4.639], [-2.32, 1.64, -4.639], [-9.278, 0.0, -4.639], [-4.639, 0.0, -4.639], [0.0, 0.0, -4.639], [-9.278, 4.92, -2.32], [-4.639, 4.92, -2.32], [0.0, 4.92, -2.32], [-6.959, 3.28, -2.32], [-2.32, 3.28, -2.32], [-11.598, 3.28, -2.32], [-6.959, 1.64, 0.0], [-2.32, 1.64, 0.0], [-11.598, 1.64, 0.0], [-4.639, 0.0, 0.0], [0.0, 0.0, 0.0], [-9.278, 0.0, 0.0], [-4.639, 4.92, 2.32], [0.0, 4.92, 2.32], [-9.278, 4.92, 2.32], [-2.32, 3.28, 2.32], [-11.598, 3.28, 2.32], [-6.959, 3.28, 2.32], [-2.32, 1.64, 4.639], [-11.598, 1.64, 4.639], [-6.959, 1.64, 4.639], [0.0, 0.0, 4.639], [-9.278, 0.0, 4.639], [-4.639, 0.0, 4.639], [-0.01, 4.92, 6.952], [-9.271, 4.913, 6.943], [-4.634, 4.938, 6.964], [-11.601, 3.289, 6.944], [-6.947, 3.292, 6.95], [-2.324, 3.283, 6.962], [-9.249, 0.007, 9.244], [-0.052, 0.029, 9.246], [-11.6, 1.6, 9.21], [-4.623, 6.579, 9.282], [-6.948, 1.675, 9.304], [-2.332, 1.709, 9.348], [-9.256, 4.908, 11.544], [-11.614, 3.291, 11.474], [-0.023, 4.934, 11.554], [-4.621, 4.844, 11.546], [-6.957, 3.105, 11.866], [-2.262, 3.107, 11.964], [-11.694, 1.72, 13.805], [-7.043, 1.596, 14.281], [-4.827, 6.254, 14.213], [-9.304, 6.304, 14.248], [-2.416, 1.313, 14.215], [-0.064, 6.14, 14.334], [-6.295, 4.261, 15.884], [-2.732, 4.358, 15.526], [-9.49, 3.313, 15.436], [-13.543, 3.336, 15.786], [-11.52, 5.657, 16.236], [-6.516, 1.085, 17.128], [-2.05, 1.6, 17.11], [-9.57, 1.02, 17.531], [-4.16, 6.103, 17.954], [-13.006, 1.043, 18.002], [-11.203, 3.501, 18.25], [-1.124, 5.204, 18.098], [-8.2, 4.872, 18.223], [-4.506, 3.105, 18.134], [-10.191, 0.376, 20.376], [-9.631, 3.466, 20.85], [0.831, 1.844, 20.909], [1.178, 5.117, 20.276], [-1.946, 2.78, 19.934], [-4.545, 0.621, 20.823], [-1.612, -0.269, 20.998], [-4.824, 4.032, 20.933], [-7.164, 2.108, 19.929], [-7.348, 5.748, 20.99]]}}, {"contact_face": "(110)", "contact_strains_percent": [5.1, -5.3], "area_angstrom2": 91.3, "formula": "Cd27In48Te34", "electron_barrier_eV": 0.18, "hole_barrier_eV": 1.06, "interface_energy_J_per_m2": 0.11, "k_mesh": [4, 2, 1], "largest_force_eV_per_angstrom": 0.066, "relaxation_settled": true, "thickest_mixed_layer_angstrom": 2.0, "contact_atoms": 48, "contact_atoms_over_3.6_angstrom_from_the_semiconductors": 32, "structure_from_the_learned_potential": {"lattice_angstrom": [[0.0, 6.561, 0.0], [-13.917, 0.0, 0.0], [5.93, -4.79, 38.832]], "species": ["In", "In", "In", "In", "In", "In", "In", "In", "In", "In", "In", "In", "In", "In", "In", "In", "Te", "Te", "Te", "Te", "Te", "Te", "Cd", "Cd", "Cd", "Te", "Te", "Te", "Cd", "Cd", "Cd", "Te", "Te", "Te", "Cd", "Cd", "Cd", "Te", "Te", "Te", "Cd", "Cd", "Cd", "Te", "Te", "Te", "Cd", "Cd", "Cd", "Te", "Te", "Te", "Cd", "Cd", "Cd", "Te", "Te", "Te", "Cd", "Cd", "Cd", "Te", "Te", "Te", "Cd", "Cd", "Cd", "Cd", "Cd", "Cd", "Te", "Te", "Te", "Te", "Te", "Te", "In", "In", "In", "In", "In", "Te", "In", "In", "In", "In", "In", "In", "In", "In", "In", "In", "In", "In", "In", "In", "In", "In", "In", "In", "In", "In", "In", "In", "In", "In", "In", "In", "In"], "cartesian_positions_angstrom": [[-4.397, 3.724, -16.095], [-5.147, 0.292, -15.91], [-8.931, 0.341, -16.343], [-1.996, 0.122, -15.81], [-12.178, 0.084, -15.327], [-9.169, 3.462, -15.746], [-12.292, 3.572, -14.93], [-1.503, 3.775, -15.012], [-7.303, 5.352, -14.203], [-3.487, 0.901, -13.332], [-9.934, 0.659, -13.404], [-14.154, 0.996, -13.251], [-5.467, 3.068, -13.458], [-11.688, 2.879, -11.983], [-1.902, 3.223, -11.897], [-7.882, 2.316, -12.152], [-4.155, 5.105, -11.714], [-13.674, 5.116, -11.48], [-9.397, 4.838, -11.606], [-11.551, 1.666, -9.27], [-2.289, 1.757, -9.313], [-6.992, 1.591, -9.389], [-4.596, 0.037, -9.271], [-9.289, -0.101, -9.216], [-13.911, 0.085, -9.106], [-0.003, 4.903, -6.916], [-9.256, 4.867, -6.917], [-4.668, 4.927, -6.995], [-11.591, 3.288, -6.929], [-6.95, 3.211, -7.004], [-2.344, 3.309, -6.919], [-11.598, 1.64, -4.639], [-6.959, 1.64, -4.639], [-2.32, 1.64, -4.639], [-9.278, 0.0, -4.639], [-4.639, 0.0, -4.639], [0.0, 0.0, -4.639], [-9.278, 4.92, -2.32], [-4.639, 4.92, -2.32], [0.0, 4.92, -2.32], [-6.959, 3.28, -2.32], [-2.32, 3.28, -2.32], [-11.598, 3.28, -2.32], [-6.959, 1.64, 0.0], [-2.32, 1.64, 0.0], [-11.598, 1.64, 0.0], [-4.639, 0.0, 0.0], [0.0, 0.0, 0.0], [-9.278, 0.0, 0.0], [-4.639, 4.92, 2.32], [0.0, 4.92, 2.32], [-9.278, 4.92, 2.32], [-2.32, 3.28, 2.32], [-11.598, 3.28, 2.32], [-6.959, 3.28, 2.32], [-2.32, 1.64, 4.639], [-11.598, 1.64, 4.639], [-6.959, 1.64, 4.639], [0.0, 0.0, 4.639], [-9.278, 0.0, 4.639], [-4.639, 0.0, 4.639], [0.044, 4.94, 6.972], [-9.278, 4.834, 6.894], [-4.646, 4.902, 6.922], [-11.605, 3.21, 7.022], [-6.942, 3.24, 6.975], [-2.276, 3.34, 6.896], [-4.645, 0.082, 9.13], [-9.364, 6.429, 9.176], [-0.096, 0.046, 9.282], [-2.36, 1.745, 9.264], [-7.04, 1.593, 9.321], [-11.597, 1.608, 9.436], [-4.678, 4.852, 11.336], [0.048, 4.81, 11.417], [-9.332, 4.749, 11.534], [-6.929, 3.029, 11.895], [-2.297, 3.22, 11.818], [-10.471, 2.048, 12.168], [-8.363, 0.316, 13.311], [-5.486, 0.074, 13.509], [-12.806, 2.17, 13.892], [-0.497, 6.266, 13.799], [-2.902, 1.379, 13.884], [-6.985, 3.533, 14.81], [-9.458, 4.804, 15.84], [-12.369, 4.968, 15.548], [-8.753, 1.31, 16.065], [-1.911, 4.9, 16.068], [-4.813, 2.011, 16.308], [-1.727, 1.945, 16.581], [-4.905, 5.288, 16.183], [-11.652, 1.831, 16.611], [-3.055, -0.102, 18.608], [-13.734, 0.112, 18.016], [-9.526, -1.077, 18.758], [-6.59, 0.425, 18.223], [-3.248, 3.252, 19.005], [-13.56, 3.64, 18.173], [-9.207, 2.297, 18.877], [-6.523, 3.814, 18.446], [-5.306, 3.822, 21.234], [-0.88, 3.788, 21.012], [-11.523, 3.635, 20.502], [-8.315, 3.899, 21.474], [-4.965, 0.378, 20.893], [-0.995, 0.254, 20.948], [-11.684, 0.544, 20.236], [-8.036, 0.432, 21.152]]}, "structure_relaxed_in_r2scan": {"lattice_angstrom": [[0.0, 6.561, 0.0], [-13.917, 0.0, 0.0], [5.782, -4.819, 38.767]], "species": ["In", "In", "In", "In", "In", "In", "In", "In", "In", "In", "In", "In", "In", "In", "In", "In", "Te", "Te", "Te", "Te", "Te", "Te", "Cd", "Cd", "Cd", "Te", "Te", "Te", "Cd", "Cd", "Cd", "Te", "Te", "Te", "Cd", "Cd", "Cd", "Te", "Te", "Te", "Cd", "Cd", "Cd", "Te", "Te", "Te", "Cd", "Cd", "Cd", "Te", "Te", "Te", "Cd", "Cd", "Cd", "Te", "Te", "Te", "Cd", "Cd", "Cd", "Te", "Te", "Te", "Cd", "Cd", "Cd", "Cd", "Cd", "Cd", "Te", "Te", "Te", "Te", "Te", "Te", "In", "In", "In", "In", "In", "Te", "In", "In", "In", "In", "In", "In", "In", "In", "In", "In", "In", "In", "In", "In", "In", "In", "In", "In", "In", "In", "In", "In", "In", "In", "In", "In", "In"], "cartesian_positions_angstrom": [[-4.593, 3.701, -16.06], [-5.099, 0.288, -15.942], [-8.858, 0.313, -16.232], [-2.009, 0.065, -15.802], [-12.139, 0.095, -15.456], [-8.916, 3.541, -15.712], [-12.281, 3.561, -15.068], [-1.575, 3.703, -15.119], [-7.158, 5.505, -13.97], [-3.545, 0.778, -13.336], [-9.954, 0.642, -13.374], [-14.131, 0.878, -13.336], [-5.483, 2.947, -13.408], [-11.729, 2.853, -12.046], [-1.904, 3.174, -12.02], [-7.942, 2.335, -12.109], [-4.198, 5.04, -11.689], [-13.69, 5.082, -11.509], [-9.484, 4.855, -11.568], [-11.567, 1.679, -9.278], [-2.284, 1.754, -9.345], [-6.995, 1.602, -9.358], [-4.588, 0.06, -9.288], [-9.303, -0.07, -9.202], [-13.912, 0.074, -9.14], [-0.013, 4.909, -6.915], [-9.269, 4.874, -6.907], [-4.662, 4.94, -6.991], [-11.606, 3.285, -6.954], [-6.952, 3.236, -7.006], [-2.349, 3.295, -6.959], [-11.598, 1.64, -4.639], [-6.959, 1.64, -4.639], [-2.32, 1.64, -4.639], [-9.278, 0.0, -4.639], [-4.639, 0.0, -4.639], [0.0, 0.0, -4.639], [-9.278, 4.92, -2.32], [-4.639, 4.92, -2.32], [0.0, 4.92, -2.32], [-6.959, 3.28, -2.32], [-2.32, 3.28, -2.32], [-11.598, 3.28, -2.32], [-6.959, 1.64, 0.0], [-2.32, 1.64, 0.0], [-11.598, 1.64, 0.0], [-4.639, 0.0, 0.0], [0.0, 0.0, 0.0], [-9.278, 0.0, 0.0], [-4.639, 4.92, 2.32], [0.0, 4.92, 2.32], [-9.278, 4.92, 2.32], [-2.32, 3.28, 2.32], [-11.598, 3.28, 2.32], [-6.959, 3.28, 2.32], [-2.32, 1.64, 4.639], [-11.598, 1.64, 4.639], [-6.959, 1.64, 4.639], [0.0, 0.0, 4.639], [-9.278, 0.0, 4.639], [-4.639, 0.0, 4.639], [0.029, 4.949, 6.96], [-9.283, 4.854, 6.902], [-4.656, 4.913, 6.916], [-11.611, 3.232, 7.018], [-6.955, 3.243, 6.994], [-2.289, 3.34, 6.919], [-4.676, 0.115, 9.127], [-9.382, 6.441, 9.203], [-0.115, 0.061, 9.283], [-2.378, 1.756, 9.275], [-7.074, 1.617, 9.335], [-11.62, 1.621, 9.394], [-4.732, 4.843, 11.291], [0.016, 4.785, 11.377], [-9.439, 4.794, 11.585], [-7.013, 3.078, 11.931], [-2.354, 3.25, 11.831], [-10.399, 1.99, 12.12], [-8.291, 0.284, 13.376], [-5.426, -0.111, 13.64], [-12.731, 2.095, 13.837], [-0.538, 6.271, 13.749], [-2.944, 1.399, 13.91], [-6.98, 3.52, 14.879], [-9.584, 4.612, 15.864], [-12.467, 4.868, 15.506], [-8.736, 1.169, 16.145], [-1.733, 4.954, 16.171], [-4.793, 1.984, 16.349], [-1.62, 1.936, 16.514], [-4.779, 5.174, 16.281], [-11.663, 1.794, 16.604], [-3.051, 0.017, 18.568], [-13.74, 0.128, 18.093], [-9.386, -0.899, 18.652], [-6.492, 0.407, 18.233], [-3.199, 3.391, 18.884], [-13.552, 3.618, 18.241], [-9.187, 2.556, 18.738], [-6.419, 3.74, 18.457], [-5.212, 3.833, 21.224], [-0.972, 3.764, 21.015], [-11.537, 3.566, 20.552], [-8.3, 3.881, 21.373], [-4.988, 0.351, 20.89], [-1.023, 0.279, 20.937], [-11.608, 0.363, 20.29], [-8.143, 0.498, 21.083]]}}], "notes_on_the_results": {"notes": ["in cells 1, 2, 3 and 4 the two interfaces together are rich in the semiconductor's anions, as the search could choose among a face's endings and add atoms; a real contact with fewer to draw on could have another barrier", "at electron barriers under 0.12 eV the Fermi level is inside r²SCAN's own conduction band, whose electrons may hold the barrier up", "in 3 of its 4 cells the two crystals have mixed, so the interface isn't abrupt: the barrier there is that of the mixed layer found, and not of the contact's own crystal and face, and the interface energy includes the heat of that reaction, as far as this thin cell and short search let it go", "the search could add or remove atoms at the chemical potentials given, as if from a reservoir, and the interface energy includes what that gained; had the two crystals been their only source, with pure elements left over, the same cells would give 0.41 J/m², or less if those elements reacted in turn", "in cells 3 and 4 the thin contact has sheared, changed its structure or lost its order, as most atoms in its middle have left its crystal's sites, and the interface energy includes what that gained", "the learned potential has this contact's own cell up to 4% from r²SCAN's, so its choice of cells, and the strain energy that the interface energy rests on, are less sure", "the calculated gap is 0.2 to 0.4 eV narrower than the measured one"]}, "run_times": ["structure search with the learned potential PET-MAD, 7 runs (76 to 111 atoms): 400 to 827 s each on 16 vCPUs (AMD EPYC, Intel Xeon).", "r²SCAN relaxation in our DFT code, 4 runs (76 to 111 atoms): 171 to 276 s each on 16 vCPUs (AMD EPYC).", "r²SCAN single point in our DFT code (76 atoms): 455 s on 16 vCPUs (AMD EPYC).", "r²SCAN single point in our DFT code, 3 runs (109 to 111 atoms): 137 to 163 s each on 16 vCPUs (AMD EPYC)."]}